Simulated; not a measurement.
{"formula": "Cs2VOF4·H2O", "space_group": "C2/c", "property": "orbital make-up of the electronic states", "method": {"name": "r²SCAN+U (U = 1 eV on V), with Löwdin's projections of the states", "program": "our DFT code", "known_error": "In our tests on eleven compounds of Cr to Ni, VASP's U, which acts on other orbitals than our DFT code's, gave the d states 1 to 9 points more of the valence edge, in one made the lowest empty state another band's, and moved the d states' centre up by up to 0.4 eV and the anion's p down by up to 0.6 in the five where those were compared, while another choice of orbitals often changes a share by 10 to 60% of itself."}, "notes": ["Our DFT code projects the states on free atoms' orbitals, made orthogonal by Löwdin's method, and our own script averages over energy, so counts and shares are approximate.", "A shell's centre is the mean energy of the middle 80% of its filled states, over all its element's atoms, and its marks are the means around their 10% and 90% points. Its count includes its share of the bonds, so a formally empty shell has one too.", "What a shell has below the lowest energy that is counted, as in the 2s bands of N, O and F, is left out, so its count can be short.", "Energies are from the valence-band top, and states are counted down to −12 eV, or −17 for Cs 5p. A shell may have gaps between its marks, so its centre is a mean and needn't be a level. Weight in a distant band can pull a mark far out, and the centre too.", "The U lowers the filled states of the shell that it acts on and raises the empty ones, so these figures depend on its size.", "The shares of the highest filled and the lowest empty state are means over any states that are degenerate with them. Those within 0.3 eV can differ, since a flatter band nearby can outweigh that state.", "The rest of the states lies in shells that aren't named, such as most elements' outer s, or in no orbital, as between the atoms. Most metals' empty p shells aren't projected on, so their neighbours' counts and shares take in part of that weight.", "The empty d shell of Cs isn't projected on, so the other atoms' shares take in part of that weight.", "These states are calculated without spin–orbit coupling, which would split Cs 5p.", "The remaining notes are on the crystal's structure and ground state.", "In our tests on five chlorides and bromides, the gap in r²SCAN with a U was up to 1.5 eV too narrow. We have tested no fluoride, whose gap may be several eV too narrow.", "r²SCAN+U can choose the wrong magnetic order, or give one to a crystal that really has none.", "A U can give moments to a compound with one d electron that really has none, as it does the metal SrVO₃, and VO₂, whose ions really pair."], "caution": "The crystal's structure or ground state is in some doubt; see the notes after the results.", "structure": {"cell": {"a": 6.448, "b": 15.465, "c": 6.972, "beta": 92.77}, "sites": [["Cs", "4e", 0, 0.0499, 0.25], ["Cs", "4e", 0, 0.7527, 0.25], ["V", "4e", 0, 0.3695, 0.25], ["O", "4e", 0, 0.2646, 0.25], ["O", "4e", 0, 0.5157, 0.25], ["H", "8f", 0.0448, 0.4483, 0.8595], ["F", "8f", 0.1733, 0.3881, 0.0325], ["F", "8f", 0.2621, 0.1087, 0.5817]], "relaxed_in": "r²SCAN+U (U = 1 eV on V)", "starting_structure": "a calculated one from the Materials Project"}, "values": {"filled_shells": {"Cs 5p": {"electrons_per_atom": 6.0, "centre_eV": -7.49, "lower_mark_eV": -7.9, "upper_mark_eV": -6.3}, "V 3d": {"electrons_per_atom": 2.9, "centre_eV": -3.37, "lower_mark_eV": -5.5, "upper_mark_eV": 0.0}, "O 2p": {"electrons_per_atom": 4.9, "centre_eV": -4.06, "lower_mark_eV": -8.4, "upper_mark_eV": -2.6}, "H 1s": {"electrons_per_atom": 0.3, "centre_eV": -8.64, "lower_mark_eV": -9.3, "upper_mark_eV": -5.7}, "F 2p": {"electrons_per_atom": 5.7, "centre_eV": -4.22, "lower_mark_eV": -5.6, "upper_mark_eV": -3.1}}, "shares_within_0.3_eV_of_the_valence_band_top_percent": {"V 3d": 78, "F 2p": 19, "the rest": 2}, "shares_within_0.3_eV_of_the_conduction_band_bottom_percent": {"V 3d": 70, "O 2p": 21, "F 2p": 5, "the rest": 4}, "shares_of_the_highest_filled_state_percent": {"V 3d": 78, "F 2p": 20, "the rest": 1}, "shares_of_the_lowest_empty_state_percent": {"V 3d": 70, "O 2p": 19, "F 2p": 3, "the rest": 8}, "other_spins_edge_below_the_valence_band_top_eV": 2.51, "other_spins_edge_above_the_conduction_band_bottom_eV": 0.76, "top_and_bottom_have_opposite_spins": false}, "ground_state": {"method": "r²SCAN+U", "program": "our DFT code", "energy_above_hull_meV_per_atom": 1, "magnetic_order": "ferromagnetic", "kind_of_order_is_decided_in_this_method": false}, "notes_on_the_results": {"notes": ["The highest energy at which Cs 5p holds most of the states is −6.99 eV, and the next band begins 0.55 eV above that.", "The remaining notes are on the crystal's structure and ground state.", "The magnetic order is undecided, since the lowest states are too close to rank with confidence.", "The gap depends on the order: in r²SCAN+U and on the same k-points, another state, with opposed spins and no net moment, has a gap that is 0.07 eV wider.", "The electrons with a U may settle in several states, and this is the lowest that a search found in this cell."]}, "run_times": {"this_property": ["Our DFT code, r²SCAN+U single point with density of states (22 atoms, 100 k-points, 800-point k-mesh for the density of states, spin-polarised): 76 s on 16 vCPUs (AMD EPYC)."]}}